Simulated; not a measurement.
{"formula": "ZnAlAsS", "space_group": "R3m", "property": "Pockels effect", "method": {"name": "r²SCAN perturbation theory for χ⁽²⁾, the Raman tensors, the Born charges and the vibrations at Γ, in a clamped cell at 0 K and at low optical frequency", "program": "The DFT code, with our own scripts for combining those by Veithen, Gonze and Ghosez's formula", "known_error": "In our tests on ten bulk crystals with gaps over 1.5 eV in r²SCAN, a main entry was typically 16% from the measured one and 0.6 to 1.3 times it, but three or four times off against films of AlN and GaN, and other entries were rougher."}, "notes": ["r is in Voigt's notation, with x along a and z along c. Symmetry gives the entries that aren't listed, and all change sign in the inverted crystal.", "Each largest value is over all polarisations of the light and directions of the field. The field's sense, which isn't given, is the one that makes r positive, and its parts' signs follow that.", "A field E changes the refractive index n by −n³rE/2.", "The remaining notes are on the crystal's structure and ground state.", "The gap in r²SCAN is typically 20 to 30% too narrow, by our tests."], "structure": {"cell": {"a": 3.932, "c": 19.068}, "sites": [["Zn", "3a", 0, 0, 0], ["Al", "3a", 0, 0, 0.4972], ["As", "3a", 0, 0, 0.8733], ["S", "3a", 0, 0, 0.3762]], "relaxed_in": "r²SCAN", "starting_structure": "a calculated one from the Alexandria database"}, "values": {"largest_r_pm_per_V": 2.18, "largest_n3r_pm_per_V": 38.5, "largest_n3r_over_the_permittivity_along_the_field_pm_per_V": 3.9, "of_the_largest_r": {"light_polarised": "at θ = 65° from z and φ = −30° from x", "field": "at θ = 68° from z and φ = −30° from x", "electrons_part_pm_per_V": 2.0, "ions_part_pm_per_V": 0.19, "clamped_permittivity_along_the_field": 9.88, "vibrations_that_give_most": [{"frequency_cm-1": 233, "part_pm_per_V": 0.4, "kinetic_energy": "75% on S and 24% on Zn"}, {"frequency_cm-1": 382, "part_pm_per_V": -0.31, "kinetic_energy": "75% on Al and 25% on As"}, {"frequency_cm-1": 226, "part_pm_per_V": 0.18, "kinetic_energy": "67% on Zn, 14% on As and 13% on S"}]}, "r_pm_per_V": {"r51": -1.29, "r22": -1.27, "r13": -1.22, "r33": 1.12}, "electrons_parts_pm_per_V": {"r51": -1.14, "r22": -1.25, "r13": -1.13, "r33": 1.64}, "ions_parts_pm_per_V": {"r51": -0.15, "r22": -0.02, "r13": -0.1, "r33": -0.52}, "refractive_indices_for_light_polarised": {"across c": 2.604, "along c": 2.59}}, "ground_state": {"method": "r²SCAN", "program": "dft", "energy_above_hull_meV_per_atom": 3, "magnetic_order": "none"}, "notes_on_the_results": {"notes": ["The electrons' response keeps r²SCAN's own gap, which is about 1.8 eV on its k-mesh, though a mesh can miss the band edges. The cell is clamped, as above its acoustic resonances, so the part that a piezoelectric strain adds is left out.", "The product n³r is largest for about the same light and field as r.", "The ratio of n³r to the clamped permittivity along the field is largest for about the same light and field as r."]}, "run_times": {"this_property": ["r²SCAN DFPT Raman tensors and χ⁽²⁾ with their ground state (4 atoms, 6×6×6 k-mesh, 11×11×11 k-mesh for the density and further k-points of its own for the field's response): 1.8 min on 16 vCPUs (AMD EPYC).", "r²SCAN DFPT Γ-point phonons, permittivity and Born charges with their ground state (4 atoms, 196 k-points, 196-point k-mesh for the density and further k-points of its own for the field's response): 27 s on 4 vCPUs (AMD EPYC).", "Together these used 30 vCPU-minutes."]}}